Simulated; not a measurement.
{"formula": "CaY2S4", "space_group": "Pnma", "property": "Raman spectrum", "method": {"name": "harmonic modes at Γ, from force constants, Born charges and Raman tensors by perturbation theory in r²SCAN, with Placzek's formula for a powder's areas at 532 nm and 300 K, off resonance", "program": "The DFT code, with our own scripts for the modes, their symmetries and their areas", "known_error": "In our tests on 40 insulators, half of 110 measured Raman lines were met within 1.4%, and nine in ten within 7%; the line of largest area was the one that is measured strongest in 8 of 10 crystals (whose spectra we took from memory), and no efficiency was set against a measured one."}, "notes": ["Strongest means of largest area. Widths aren't calculated, and a narrow line may stand taller.", "Only a few kinds of bond are examined in naming a mode's motion, so it may also stretch others.", "The remaining notes are on the crystal's structure and ground state.", "The gap in r²SCAN is typically 20 to 30% too narrow, by our tests."], "caution": "Some of these results are doubtful; see the notes after them.", "structure": {"cell": {"a": 12.997, "b": 3.898, "c": 13.133}, "sites": [["Ca", "4c", 0.1298, 0.25, 0.0819], ["Y", "4c", 0.3541, 0.25, 0.2967], ["Y", "4c", 0.3917, 0.25, 0.9168], ["S", "4c", 0.0288, 0.25, 0.8824], ["S", "4c", 0.2442, 0.25, 0.4744], ["S", "4c", 0.2821, 0.25, 0.737], ["S", "4c", 0.4672, 0.25, 0.1173]], "relaxed_in": "r²SCAN", "starting_structure": "a calculated one from the Materials Project"}, "values": {"lines_allowed_by_symmetry": 42, "strongest_line_cm-1": 315, "strongest_line_percent_of_area": 20, "strongest_line_efficiency_1e-9_per_cm_per_sr": 150, "total_efficiency_1e-9_per_cm_per_sr": 730, "lines": [{"frequency_cm-1": 64, "symmetry": "Ag", "area_percent_of_strongest": 21, "kinetic_energy_and_motion": "Y 60%, S 29%"}, {"frequency_cm-1": 66, "symmetry": "B1g", "area_percent_of_strongest": 5, "kinetic_energy_and_motion": "Y 70%, S 29%"}, {"frequency_cm-1": 70, "symmetry": "B3g", "area_percent_of_strongest": 5, "kinetic_energy_and_motion": "Y 72%, S 28%"}, {"frequency_cm-1": 79, "symmetry": "Ag", "area_percent_of_strongest": 5, "kinetic_energy_and_motion": "Y 56%, S 26%, Ca 18%"}, {"frequency_cm-1": 80, "symmetry": "B2g", "area_percent_of_strongest": "<1", "kinetic_energy_and_motion": "Y 72%, S 22%"}, {"frequency_cm-1": 83, "symmetry": "Ag", "area_percent_of_strongest": 7, "kinetic_energy_and_motion": "Y 74%, S 21%"}, {"frequency_cm-1": 94, "symmetry": "B3g", "area_percent_of_strongest": 3, "kinetic_energy_and_motion": "Y 70%, S 21%"}, {"frequency_cm-1": 94, "symmetry": "B1g", "area_percent_of_strongest": "<1", "kinetic_energy_and_motion": "Y 66%, S 21%"}, {"frequency_cm-1": 107, "symmetry": "B2g", "area_percent_of_strongest": 2, "kinetic_energy_and_motion": "Y 64%, S 23%"}, {"frequency_cm-1": 119, "symmetry": "B2g", "area_percent_of_strongest": "<1", "kinetic_energy_and_motion": "Y 66%, S 29%"}, {"frequency_cm-1": 128, "symmetry": "B3g", "area_percent_of_strongest": 1, "kinetic_energy_and_motion": "Ca 82%; stretches Ca–S"}, {"frequency_cm-1": 131, "symmetry": "B1g", "area_percent_of_strongest": 5, "kinetic_energy_and_motion": "Ca 79%, Y 18%; stretches Ca–S"}, {"frequency_cm-1": 143, "symmetry": "B2g", "area_percent_of_strongest": "<1", "kinetic_energy_and_motion": "Y 51%, S 26%, Ca 23%"}, {"frequency_cm-1": 152, "symmetry": "Ag", "area_percent_of_strongest": 6, "kinetic_energy_and_motion": "Ca 56%, S 32%; stretches Ca–S"}, {"frequency_cm-1": 164, "symmetry": "Ag", "area_percent_of_strongest": 10, "kinetic_energy_and_motion": "Y 47%, S 31%, Ca 22%"}, {"frequency_cm-1": 172, "symmetry": "B2g", "area_percent_of_strongest": "<1", "kinetic_energy_and_motion": "Ca 72%, S 21%; stretches Ca–S"}, {"frequency_cm-1": 178, "symmetry": "Ag", "area_percent_of_strongest": 24, "kinetic_energy_and_motion": "S 61%, Ca 28%; stretches Ca–S"}, {"frequency_cm-1": 179, "symmetry": "B2g", "area_percent_of_strongest": 1, "kinetic_energy_and_motion": "S 57%, Y 23%, Ca 21%"}, {"frequency_cm-1": 195, "symmetry": "B2g", "area_percent_of_strongest": 34, "kinetic_energy_and_motion": "S 62%, Ca 30%; stretches Ca–S"}, {"frequency_cm-1": 196, "symmetry": "B1g", "area_percent_of_strongest": 4, "kinetic_energy_and_motion": "S 81%, Y 19%; stretches Y–S"}, {"frequency_cm-1": 198, "symmetry": "B3g", "area_percent_of_strongest": 2, "kinetic_energy_and_motion": "S 78%, Y 20%; stretches Y–S"}, {"frequency_cm-1": 211, "symmetry": "Ag", "area_percent_of_strongest": 22, "kinetic_energy_and_motion": "S 67%, Ca 27%; stretches Ca–S and Y–S"}, {"frequency_cm-1": 215, "symmetry": "Ag", "area_percent_of_strongest": 5, "kinetic_energy_and_motion": "S 77%, Y 19%; stretches Y–S"}, {"frequency_cm-1": 217, "symmetry": "B2g", "area_percent_of_strongest": 10, "kinetic_energy_and_motion": "S 68%, Y 19%"}, {"frequency_cm-1": 217, "symmetry": "B1g", "area_percent_of_strongest": 21, "kinetic_energy_and_motion": "S 84%, Y 16%; stretches Y–S"}, {"frequency_cm-1": 217, "symmetry": "B3g", "area_percent_of_strongest": "<1", "kinetic_energy_and_motion": "S 88%; stretches Y–S"}, {"frequency_cm-1": 225, "symmetry": "Ag", "area_percent_of_strongest": 8, "kinetic_energy_and_motion": "S 47%, Y 36%, Ca 16%"}, {"frequency_cm-1": 225, "symmetry": "B3g", "area_percent_of_strongest": "<1", "kinetic_energy_and_motion": "S 89%; stretches Y–S"}, {"frequency_cm-1": 226, "symmetry": "B1g", "area_percent_of_strongest": 31, "kinetic_energy_and_motion": "S 96%; stretches Y–S"}, {"frequency_cm-1": 232, "symmetry": "B2g", "area_percent_of_strongest": "<1", "kinetic_energy_and_motion": "S 89%; stretches Y–S"}, {"frequency_cm-1": 239, "symmetry": "B1g", "area_percent_of_strongest": "<1", "kinetic_energy_and_motion": "S 85%; stretches Y–S and Ca–S"}, {"frequency_cm-1": 239, "symmetry": "Ag", "area_percent_of_strongest": 18, "kinetic_energy_and_motion": "S 82%, Y 16%; stretches Y–S"}, {"frequency_cm-1": 239, "symmetry": "B3g", "area_percent_of_strongest": "<1", "kinetic_energy_and_motion": "S 88%; stretches Y–S and Ca–S"}, {"frequency_cm-1": 252, "symmetry": "B2g", "area_percent_of_strongest": 12, "kinetic_energy_and_motion": "S 80%, Y 19%; stretches Y–S"}, {"frequency_cm-1": 263, "symmetry": "B2g", "area_percent_of_strongest": "<1", "kinetic_energy_and_motion": "S 92%; stretches Y–S"}, {"frequency_cm-1": 267, "symmetry": "Ag", "area_percent_of_strongest": 45, "kinetic_energy_and_motion": "S 76%, Y 21%; stretches Y–S"}, {"frequency_cm-1": 272, "symmetry": "Ag", "area_percent_of_strongest": 24, "kinetic_energy_and_motion": "S 63%, Y 32%; stretches Y–S"}, {"frequency_cm-1": 304, "symmetry": "Ag", "area_percent_of_strongest": 40, "kinetic_energy_and_motion": "S 96%; stretches Y–S"}, {"frequency_cm-1": 315, "symmetry": "B2g", "area_percent_of_strongest": 3, "kinetic_energy_and_motion": "S 76%, Y 19%; stretches Y–S"}, {"frequency_cm-1": 315, "symmetry": "Ag", "area_percent_of_strongest": 100, "kinetic_energy_and_motion": "S 92%; stretches Y–S"}, {"frequency_cm-1": 322, "symmetry": "B2g", "area_percent_of_strongest": 12, "kinetic_energy_and_motion": "S 86%; stretches Y–S"}, {"frequency_cm-1": 330, "symmetry": "B2g", "area_percent_of_strongest": "<1", "kinetic_energy_and_motion": "S 71%, Y 25%; stretches Y–S"}], "optical_modes_by_where_symmetry_allows_them": {"Raman": "14Ag + 7B1g + 14B2g + 7B3g", "infrared": "13B1u + 6B2u + 13B3u", "neither Raman nor infrared": "7Au"}, "mean_electronic_permittivity": 5.54}, "ground_state": {"method": "r²SCAN", "program": "dft", "energy_above_hull_meV_per_atom": 0, "magnetic_order": "none"}, "notes_on_the_results": {"notes": ["In the vibration at 315 cm⁻¹, with the largest move of an atom taken as 0.1 Å, the first-order changes of length include −0.07 to +0.11 Å for Y–S (2.71 to 2.81 Å long, and changing most at 2.78) and 0.00 to +0.08 Å for Ca–S (2.88 to 3.04 Å long, and changing most at 2.91).", "For the three strongest lines, the sites with at least 15% of the kinetic energy are: S4 (44%) and S2 (37%) in the Ag line at 315 cm⁻¹; S4 (26%), S2 (24%), Y2 (16%) and S3 (16%) in the Ag line at 267 cm⁻¹; S1 (48%), S3 (20%) and S4 (17%) in the Ag line at 304 cm⁻¹. An element's sites are numbered in the structure's order.", "With a least direct gap of only 1.93 eV in r²SCAN, the Raman strengths are rough, and in our test a gap of 1.2 eV gave ZnO the wrong strongest line. They grow fast as a gap narrows, so any error in the gap shows in them, and a laser of 2.33 eV that is near the real gap, or above it, gives other strengths, by resonance.", "A separate calculation of its harmonic spectrum, by frozen waves, found no imaginary mode at its own wavevectors.", "The remaining notes are on the crystal's structure and ground state.", "Learned potentials relaxed some other structures of this formula and put them higher, and DFT didn't calculate them, so one may still be lower."]}, "run_times": {"this_property": ["r²SCAN DFPT Γ-point phonons, permittivity and Born charges with their ground state (28 atoms, 24 k-points, further k-points of its own for the field's response): 3.6 min on 16 vCPUs (AMD EPYC).", "r²SCAN DFPT Raman tensors and χ⁽²⁾ with their ground state (28 atoms, 24 k-points, 81-point k-mesh for the density and further k-points of its own for the field's response): 4.5 min on 16 vCPUs (AMD EPYC).", "Together these used 2.2 vCPU-hours."]}}